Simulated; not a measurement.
{"step": "CH3C* → CH3* + C*", "face": "C54-TiSi₂(111)", "about": "Part of a network of reactions for the thermal atomic layer deposition of TiSi2 on itself. The slab was cut from the crystal at rev-vdW-DF2's lattice (a = 4.805, b = 8.267, c = 8.541 Å), and is 6.9 Å thick, with its lowest 42% of atoms held and Si outermost. In rev-vdW-DF2 it had the lowest surface energy of 26 endings of 9 low-index faces that aren't polar, each in its smallest cell, at chemical potentials midway between those of the film's equilibria with its two neighbouring solids. In rev-vdW-DF2's tests of this slab with Cl, CO and an adatom, a finer k-mesh than the energies' moved an energy of adsorption by up to 0.01 eV (1.1%), a wider cell (where the site was the same) by 0.006 eV (0.5%), and more held layers by 0.04 eV (3.5%), where the percentages are of those energies' mean size. The film is taken to be this form of the crystal, though it may grow in another, or be amorphous.", "method": "Plane-wave PAW DFT in our DFT code. rev-vdW-DF2 made the structures and vibrations, from starts that learned potentials proposed, and r²SCAN+rVV10, optB88-vdW and RPBE are single points on those structures. optB88-vdW is close kin to rev-vdW-DF2, so their agreement shows little, and RPBE has no dispersion, so it binds large fragments too weakly. A star marks what is adsorbed. Each fragment is alone in its cell on a clean face, where a film that grows is crowded and rough. Energies are electronic, with no zero-point energy unless they say so. The slab is Ti24Si48, with its lowest 30 atoms held, in a cell of 1.36 nm² by 22.5 Å, with a dipole correction. Its k-mesh is 2×2 shifted for structures and 3×3 for energies, which are extrapolated from a Gaussian smearing of 0.2 eV. Each energy had a search for lower electronic states. rev-vdW-DF2's also tested for a magnet, and the other methods have spin only where it found one. Wavenumbers are with the slab held still, so by the reduced mass the stretch of a bond to one of its atoms is too low, by up to about half where that atom is much the lighter. Reactants and products are each at their lowest found, and apart, from runs that aren't among those timed here. Atoms count as bonded within 1.22 times the sum of their covalent radii plus 0.1 Å, and hollows of different stacking aren't told apart.", "search": "The learned potential PET-MAD began 18 scans and 40 guesses with the bonds half made, and refined the lowest, which it also tried at 24 other places. Another learned potential climbed from 32 copies of the lowest tops. DFT tried 1 of the lowest paths, and a lower one may exist. Moves between sites and conformers are taken to be faster than the step. One calculator jumped between all these structures, which is the likely cause of any warning on its trajectory's energy.", "known_errors": ["Against 15 barriers of small molecules on Ru, Rh, Ir and NiAl, derived from measurements (three are those of functionals that match molecular beams, one of them RPBE), the mean absolute error was 0.41 eV (46% of the mean size) in rev-vdW-DF2, 0.50 (55%) in r²SCAN+rVV10, 0.35 (39%) in optB88-vdW and 0.16 (18%) in RPBE. On average rev-vdW-DF2 put the 7 from the gas 0.56 eV (77%) too low, the 5 splittings on the surface 0.29 eV (31%) too low and the 3 recombinations 0.28 eV (22%) too high. In rev-vdW-DF2, 29 differences between them of over 0.2 eV (0.87 on average) were 58% off, and 86% had the right sign. So rev-vdW-DF2 missed our pass mark (0.2 eV and 25%, with differences under 50% off and 85% right in sign). RPBE met it. Trends between faces are barely tested. No measured case had a halogen, a precursor or a large ligand, or was on Mo or a silicide.", "A random 162 steps were searched again on PET-MAD alone, about three times as hard and from another seed. In rev-vdW-DF2 its top was over 0.1 eV lower (about 14% of a typical barrier) in 24, and that much higher in 11. Only 10 of the lower ones were converged saddles that lead to the products, and those were at most 0.5 eV lower.", "As a test of the program alone, VASP made r²SCAN+rVV10 single points on the same structures for 1099 steps of smaller fragments without spin. Its barriers differed from our DFT code's by a mean 0.004 eV (0.6% of their mean size), and by at most 0.03."], "outcome": "The top is a saddle that was converged on DFT's forces, with a negative curvature along its mode. DFT relaxations from its two sides gave the structures before and after it. Those could stop at 0.05 eV/Å, so either may be a shelf and no true minimum.", "top_above_the_reactants_eV": {"rev-vdW-DF2": 1.25, "r²SCAN+rVV10": 1.33, "optB88-vdW": 1.22, "RPBE": 1.24, "range": "0.11 eV, 9% of their mean size (0.11 eV without RPBE)"}, "reaction_energy_eV": {"rev-vdW-DF2": -0.07, "r²SCAN+rVV10": -0.09, "optB88-vdW": -0.1, "RPBE": -0.04, "range": "0.06 eV, of values near zero (0.03 eV without RPBE)", "signs": "agree"}, "rates": {"about": "By transition-state theory, at kT/h over the highest in free energy of the top and the two sides, with no tunnelling, diffusion or count of equivalent paths. Where two fragments meet, a constant is per site, and is to be multiplied by both coverages. The adsorbate's atoms vibrate harmonically on a rigid slab, with imaginary modes and those under 50 cm⁻¹ raised to that, which understates the entropy of what is loosely bound.", "°C": [200, 300, 400], "forward": {"rev-vdW-DF2_zero_point_change_to_the_top_eV": -0.07, "rev-vdW-DF2_prefactor_over_the_top_at_300_°C_per_s": "6.1e+12", "log10_rate_constant_per_s": {"rev-vdW-DF2": [0.1, 2.4, 4.0], "r²SCAN+rVV10": [-0.7, 1.7, 3.4], "optB88-vdW": [0.4, 2.6, 4.2], "RPBE": [0.2, 2.5, 4.1], "range": [1.1, 0.9, 0.8], "range_without_RPBE": [1.1, 0.9, 0.8]}}, "backward": {"rev-vdW-DF2_zero_point_change_to_the_top_eV": -0.02, "rev-vdW-DF2_prefactor_over_the_top_at_300_°C_per_s": "1.0e+13", "log10_rate_constant_per_s": {"rev-vdW-DF2": [-1.0, 1.5, 3.3], "r²SCAN+rVV10": [-2.0, 0.7, 2.5], "optB88-vdW": [-0.9, 1.5, 3.3], "RPBE": [-0.6, 1.9, 3.5], "range": [1.4, 1.2, 1.0], "range_without_RPBE": [1.1, 0.8, 0.8]}}}, "in_rev-vdW-DF2": {"apart": {"CH3C*": "C to 2 Si and 2 Ti", "CH3*": "C to 1 Si", "C*": "C to 3 Si and 2 Ti"}, "along_the_path": {"before": {"eV_against_the_top_on_the_structures_mesh": -1.25, "parting_C1–C2_Å": 1.55, "bonded": "C to 2 Si and 2 Ti"}, "top": {"eV_against_the_top_on_the_structures_mesh": 0.0, "parting_C1–C2_Å": 2.06, "bonded": "C to 2 Si and 2 Ti; C to 1 Si"}, "after": {"eV_against_the_top_on_the_structures_mesh": -1.41, "parting_C1–C2_Å": 3.07, "bonded": "C to 2 Si and 2 Ti; C to 1 Si"}}, "at_the_top": {"bonds_to_the_slab_Å": {"C1–Si(s)": [1.82, 1.83], "C1–Ti(s)": [2.12, 2.18], "C2–Si(s)": [2.16]}, "own_bonds_Å": {"C2–H3": 1.1, "C2–H4": 1.1, "C2–H5": 1.1}, "bader_charge_e": -2.15, "bader_charges_e": {"C1": -1.98, "C2": -0.31, "H3": 0.04, "H4": 0.04, "H5": 0.06}, "work_function_eV": {"clean": 4.68, "with_it": 4.43}, "d_band_centre_of_the_bonded_atoms_when_clean_eV": 1.08, "largest_move_of_a_slab_atom_Å": 0.45, "wavenumbers_cm-1": "477i 112 138 288 333 420 733 747 838 1151 1358 1396 2929 3030 3051", "structure_Å": "C1 0.00 0.00 0.03; C2 0.24 0.62 1.98; H3 1.15 1.19 2.21; H4 -0.62 0.92 2.59; H5 0.42 -0.44 2.14; Ti(s) 1.18 0.61 -1.70; Ti(s) -1.85 -0.14 -1.00; Si(s) 0.16 -1.70 -0.60; Si(s) -0.35 1.79 0.26"}}, "notes_on_the_results": {"doubts": ["C* moves an atom of the slab by 1.31 Å, so it doesn't simply lie on the face as that was cut."]}, "run_times": ["a search for a fragment's poses with the learned potential PET-MAD (77 atoms): 289 s on 16 vCPUs (AMD EPYC).", "a search for a step's saddles with the learned potential PET-MAD (77 atoms): 1,201 s on 16 vCPUs (AMD EPYC).", "rev-vdW-DF2 search for a saddle and its ends in our DFT code, with the learned potential PET-MAD choosing the steps (77 atoms): 252 s on 16 vCPUs (AMD EPYC).", "rev-vdW-DF2 relaxation of a slab in our DFT code (72 atoms): 25 s on 16 vCPUs (AMD EPYC).", "rev-vdW-DF2 single point on a slab in our DFT code, with a search for lower electronic states, 3 runs (72 to 77 atoms): 15 to 298 s each on 16 vCPUs (AMD EPYC).", "r²SCAN+rVV10 single point on a slab in our DFT code, with a search for lower electronic states, 2 runs (72 to 77 atoms): 68 to 95 s each on 16 vCPUs (AMD EPYC).", "optB88-vdW single point on a slab in our DFT code, with a search for lower electronic states, 2 runs (72 to 77 atoms): 23 to 29 s each on 16 vCPUs (AMD EPYC).", "RPBE single point on a slab in our DFT code, with a search for lower electronic states, 2 runs (72 to 77 atoms): 26 to 31 s each on 16 vCPUs (AMD EPYC).", "searches for saddles and their ends with a learned potential, and not DFT (77 atoms): 42 s on one shared H100.", "rev-vdW-DF2 force constants of an adsorbate by finite differences in our DFT code (77 atoms): 320 s on 16 vCPUs (AMD EPYC)."]}